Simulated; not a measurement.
{"title": "The binding of Ag–H pairs in Cu", "host": {"structure": "face-centred cubic", "space_group": "Fm-3m (225)", "sites_in_the_supercell": 108, "its_shortest_side_Å": 10.7}, "method": "Plane-wave PAW DFT in VASP 6.6.1, at 0 K and with no zero-point energy, in one periodic supercell of the ideal crystal. The learned potential PET-MAD proposed starts, and r²SCAN relaxed them. PBEsol and RPBE are single points on those structures, scaled to each one's own volume, and might themselves prefer others. All three share r²SCAN's corrections for a denser k-mesh and for elastic images. Relaxations were at a fixed lattice, at 420 eV on a 2×2×2 shifted mesh. The pairs' began shaken, and any symmetry that they nearly ended with was then made exact. The guests' values are from final single points at 500 eV, on a 4×4×4 shifted mesh, with Gaussian smearing of 0.2 eV extrapolated to none. The denser mesh is 6×6×6 shifted, with r²SCAN's density held, so VASP warns of its stress and forces, which aren't used. The potential relaxed 33 placings of the pair, and r²SCAN 4 of those: the nearest few, and the potential's lowest. So a lower form, or a bound one further apart, can have been missed. Of the forms that the potential's lowest led to, 1 lay over 0.12 eV above r²SCAN's lowest at the relaxations' settings, and went no further. Sites are compared without the correction for images, with a replaced atom going to the bulk. No run with a guest had spin.", "definitions": "A binding energy is the total energy of the two lone guests' cells, less that of the pair's cell and the perfect one, so it's positive where they attract. It's corrected for each cell's elastic energy with its periodic images, by point dipoles in an anisotropic continuum, from r²SCAN's stresses and stiffness in all three methods. Each guest is on the site that r²SCAN found lowest for it alone, of those listed as tried, and may shift in a pair. Only the lowest place of each sort is given, and another, such as a second kind of void, can lie within 0.03 eV. The host lacks only the atoms that the guests replace. No further vacancy, antisite or third guest takes part, and nothing precipitates, though any of those may lie far lower. Spins are collinear, with no spin–orbit coupling. A relaxation volume is that by which the free crystal would swell, and a moment is that in the atom's own sphere. A guest's neighbours are the host's atoms up to 0.35 Å beyond its nearest. A lone guest's offset of under 0.1 Å from its site may only be left from a shaken start.", "lab_check": "Pairs of a substitutional and an interstitial guest missed our mark against measurements. For O with Ti, V and Ta in Nb, r²SCAN binds too weakly by 0.19, 0.14 and 0.24 eV (27, 25 and 80%), so its mean error is 37% of their mean binding, where the mark was 30%. The signs and the order are right. Those measurements (Lauf and Altstetter, Acta Metall. 27, 1979) rest on a model of trapping in alloys of a few per cent. No other host, and no interstitial but O, was checked.", "known_errors": "The cell's size is probably the largest error. Going from 108 to 256 atoms moved r²SCAN's binding energy of the closest pair by 0.004 eV (2%) for Al–Al in Cu and 0.005 (10%) for Cu–Cu in Al, but by 0.08 (48%) for Ti–O in Al, whose greatest fell by 0.06 (60%). So one of under about 0.1 eV may be the cell's, even where the methods agree. Relaxing at the coarser settings can leave 0.02 eV, which is 20% of a weak binding of 0.1 eV. In five cases, denser meshes moved r²SCAN's by up to 0.024 eV (at most 14% of a case's largest), and the other two methods', with the shared correction, by up to 0.04 (at most 42%). In two, a higher cutoff with harder datasets moved them by up to 0.008 eV (5%). Those tests moved a lone guest's relaxation volume by up to 1.3 Å³ (20%). A harder search with the same potential, from another seed, found no lower pair in 6 of 6 cases. All these tests were in Al or Cu, but for one of the self-consistent mesh in Mo. Halving the smearing moves a binding energy by 0.005 eV on average (5% of a weak one), and by up to 0.025. No second code has repeated these values.", "host's_volume_per_atom_Å³": {"r²SCAN": 11.39, "PBEsol": 11.31, "RPBE": 12.41}, "lone_guests_in_r²SCAN": {"Ag": {"site": "in place of Cu", "neighbours_Å": "12 Cu at 2.59", "off_its_site_Å": 0.0, "Bader_charge": -0.17, "relaxation_volume_Å³": 6.6, "principal_elastic_dipoles_eV": [6.7, 6.7, 6.7]}, "H": {"site": "between the sites", "other_sites_tried_eV_above_it": {"off-centre in a vacancy of Cu": 0.87}, "neighbours_Å": "6 Cu at 1.83", "Bader_charge": -0.28, "relaxation_volume_Å³": 2.7, "principal_elastic_dipoles_eV": [2.7, 2.7, 2.7]}}, "pairs": [{"distance_Å": 2.05, "binding_energy_eV": {"r²SCAN": -0.106, "PBEsol": -0.105, "RPBE": -0.087}, "of_which_the_corrections_eV": {"for_images": 0.008, "to_the_densest_mesh": -0.002}, "r²SCAN": {"shared_neighbours": 4, "change_in_relaxation_volume_Å³": 0.2, "host's_largest_move_Å": 0.09, "Ag": {"neighbours_Å": "4 Cu at 2.56, 4 Cu at 2.60, 4 Cu at 2.65", "off_its_site_Å": 0.08, "Bader_charge": -0.13}, "H": {"neighbours_Å": "1 Cu at 1.69, 4 Cu at 1.85", "Bader_charge": -0.26}}}, {"distance_Å": 3.12, "binding_energy_eV": {"r²SCAN": 0.015, "PBEsol": 0.014, "RPBE": 0.012}, "of_which_the_corrections_eV": {"for_images": 0.007, "to_the_densest_mesh": -0.002}, "r²SCAN": {"shared_neighbours": 3, "change_in_relaxation_volume_Å³": -0.2, "host's_largest_move_Å": 0.08, "Ag": {"neighbours_Å": "9 Cu at 2.59, 3 Cu at 2.60", "off_its_site_Å": 0.01, "Bader_charge": -0.18}, "H": {"neighbours_Å": "3 Cu at 1.82, 3 Cu at 1.84", "Bader_charge": -0.28}}}, {"distance_Å": 4.0, "binding_energy_eV": {"r²SCAN": -0.002, "PBEsol": -0.001, "RPBE": 0.0}, "of_which_the_corrections_eV": {"for_images": 0.006, "to_the_densest_mesh": -0.001}, "r²SCAN": {"shared_neighbours": 1, "change_in_relaxation_volume_Å³": -0.1, "host's_largest_move_Å": 0.07, "Ag": {"neighbours_Å": "1 Cu at 2.57, 1 Cu at 2.58, 8 Cu at 2.59, 2 Cu at 2.60", "off_its_site_Å": 0.01, "Bader_charge": -0.17}, "H": {"neighbours_Å": "1 Cu at 1.80, 1 Cu at 1.82, 3 Cu at 1.83, 1 Cu at 1.84", "Bader_charge": -0.28}}}], "greatest_binding_energy_of_these_eV": {"r²SCAN": 0.015, "PBEsol": 0.014, "RPBE": 0.012}, "the_methods'_agreement": {"the_closest_form": "repels in r²SCAN, PBEsol and RPBE", "each_method's_lowest_form": "is within 0.02 eV of no binding in r²SCAN, PBEsol and RPBE", "methods_that_prefer_another_form_than_r²SCAN's_by_over_0.02_eV": "none"}, "atoms_near_r²SCAN's_lowest_pair_Å": "Ag 0.00 0.00 0.00; H 1.80 -1.80 1.80; Cu 1.79 -3.62 1.79; Cu 1.79 -1.79 3.62; Cu 3.62 -1.79 1.79; Cu 1.84 0.04 1.84; Cu 1.84 -1.84 -0.04; Cu -0.04 -1.84 1.84; Cu -1.83 1.83 0.00; Cu -1.83 0.00 -1.83; Cu 0.00 1.83 -1.83; Cu 1.84 1.83 0.00; Cu -1.83 0.00 1.84; Cu 0.00 1.83 1.84; Cu 1.84 0.00 -1.83; Cu -1.83 -1.84 0.00; Cu 0.00 -1.84 -1.83; Cu 3.59 -3.59 3.59; Cu -0.01 0.01 3.59; Cu 3.59 0.01 -0.01; Cu -0.01 -3.59 -0.01; Cu 3.60 0.01 3.60; Cu -0.01 -3.60 3.60; Cu 3.60 -3.60 -0.01", "run_times": ["a reference's energy against its size, by r²SCAN in VASP (1 atoms): 138 s on 32 vCPUs (AMD EPYC).", "a reference's energy against its size, by PBEsol in VASP (1 atoms): 50 s on 32 vCPUs (AMD EPYC).", "a reference's energy against its size, by RPBE in VASP (1 atoms): 55 s on 32 vCPUs (AMD EPYC).", "a relaxation by r²SCAN at the quick settings, in VASP, 11 runs (108 to 109 atoms): 539 to 2,789 s each on 32 vCPUs (AMD EPYC, Intel Xeon).", "the strained host, for its stiffness, by r²SCAN in VASP, 6 runs (1 atoms): 391 to 592 s each on 32 vCPUs (AMD EPYC).", "tests of the perfect cell for a distortion and a moment, by r²SCAN in VASP (108 atoms): 4,659 s on 32 vCPUs (AMD EPYC).", "a single point by r²SCAN at the final settings, and on a denser mesh with its density held, in VASP, 7 runs (108 to 109 atoms): 1,331 to 10,344 s each on 32 vCPUs (AMD EPYC, Intel Xeon).", "a search with the learned potential PET-MAD, 6 runs: 44 to 106 s each on 8 vCPUs (AMD EPYC, Intel Xeon).", "a single point by PBEsol at the final settings, in VASP, 6 runs (108 to 109 atoms): 366 to 2,120 s each on 32 vCPUs (AMD EPYC, Intel Xeon).", "a single point by RPBE at the final settings, in VASP, 6 runs (108 to 109 atoms): 449 to 1,832 s each on 32 vCPUs (AMD EPYC, Intel Xeon)."]}